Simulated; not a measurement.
{"formula": "PbV2O6", "space_group": "C2/m", "property": "electric field gradients and quadrupole couplings", "method": {"name": "r²SCAN+rVV10", "program": "dft", "known_error": "In our tests on 74 crystals, 83 quadrupole couplings of various elements lay typically 10% from the measured ones, and within 25% four times in five, though small ones can be far off."}, "notes": ["The gradients are for atoms at rest. Vzz is the tensor's principal value of largest size. A coupling is the size of eQVzz/h, for the isotope's tabulated quadrupole moment Q (Stone, IAEA, INDC(NDS)-0833, 2021). A site's number counts its element's sites in the structure's order.", "Spin–orbit coupling is left out, which can move the gradients at and beside Pb. In our tests it moved some heavy elements' by next to nothing, and Bi's in Bi₂Se₃ by over half.", "We haven't compared a gradient at Pb with measurement, so the known error doesn't cover it.", "The remaining notes are on the crystal's structure and ground state.", "In our tests on thirteen oxides of pentavalent V, the gap in r²SCAN was from 13% narrower than the measured one to 30% wider, and more often wider."], "caution": "Some of these results are doubtful; see the notes after them.", "values": {"sites": {"Pb": {"Vzz_1e21_V_per_m2": 7.56, "asymmetry": 0.17}, "V1": {"Vzz_1e21_V_per_m2": 3.46, "asymmetry": 0.65, "Vzz_axis": "along b", "isotope": "51V", "quadrupole_coupling_size_MHz": 4.34, "highest_NQR_line_MHz": 0.889}, "V2": {"Vzz_1e21_V_per_m2": 2.87, "asymmetry": 0.55, "Vzz_axis": "along b", "isotope": "51V", "quadrupole_coupling_size_MHz": 3.61, "highest_NQR_line_MHz": 0.75}, "O1": {"Vzz_1e21_V_per_m2": -2.61, "asymmetry": 0.16, "isotope": "17O", "quadrupole_coupling_size_MHz": 1.62, "highest_NQR_line_MHz": 0.482}, "O2": {"Vzz_1e21_V_per_m2": -5.14, "asymmetry": 0.72, "isotope": "17O", "quadrupole_coupling_size_MHz": 3.18, "highest_NQR_line_MHz": 0.88}, "O3": {"Vzz_1e21_V_per_m2": -4.25, "asymmetry": 0.65, "isotope": "17O", "quadrupole_coupling_size_MHz": 2.63, "highest_NQR_line_MHz": 0.737}, "O4": {"Vzz_1e21_V_per_m2": 4.14, "asymmetry": 0.95, "isotope": "17O", "quadrupole_coupling_size_MHz": 2.56, "highest_NQR_line_MHz": 0.683}, "O5": {"Vzz_1e21_V_per_m2": -3.06, "asymmetry": 0.96, "isotope": "17O", "quadrupole_coupling_size_MHz": 1.9, "highest_NQR_line_MHz": 0.505}, "O6": {"Vzz_1e21_V_per_m2": -5.14, "asymmetry": 0.43, "isotope": "17O", "quadrupole_coupling_size_MHz": 3.18, "highest_NQR_line_MHz": 0.922}}}, "structure": {"cell": {"a": 15.473, "b": 3.656, "c": 9.349, "beta": 111.14}, "sites": [["Pb", "4i", 0.1243, 0, 0.2201], ["V", "4i", 0.1645, 0, 0.6324], ["V", "4i", 0.395, 0, 0.1535], ["O", "4i", 0.0934, 0, 0.4549], ["O", "4i", 0.11, 0, 0.7928], ["O", "4i", 0.2735, 0, 0.6345], ["O", "4i", 0.3332, 0, 0.3057], ["O", "4i", 0.3325, 0, 0.9711], ["O", "4i", 0.4934, 0, 0.83]], "relaxed_in": "r²SCAN+rVV10", "starting_structure": "a calculated one from the Materials Project"}, "ground_state": {"method": "r²SCAN+rVV10", "program": "dft", "energy_above_hull_meV_per_atom": 12, "magnetic_order": "none"}, "notes_on_the_results": {"notes": ["By Löwdin's projections, V1's d orbitals hold 3.22 electrons, and dxy + dx²−y² − (dxz + dyz)/2 − dz² is +0.21, with z along the axis of Vzz; V2's d orbitals hold 3.22 electrons, and dxy + dx²−y² − (dxz + dyz)/2 − dz² is +0.21, with z along the axis of Vzz. These counts move charge from anions to cations, so they compare only between sites with like neighbours, and to about 0.03 electron. A positive imbalance makes Vzz more positive, but uneven p orbitals, which aren't counted, often outweigh it.", "Where the asymmetry is near 1, Vzz's sign and axis say little.", "The remaining notes are on the crystal's structure and ground state.", "The crystal lies 12 meV per atom above another structure of this formula, one built by analogy with a form of PbNb₂O₆, in space group R-3."]}, "run_times": {"this_property": ["r²SCAN+rVV10 single point with electric field gradients (18 atoms, 180 k-points): 12 s on 16 vCPUs (AMD EPYC).", "r²SCAN+rVV10 single point (18 atoms, 180 k-points): 15 s on 16 vCPUs (AMD EPYC).", "Together these used 7.2 vCPU-minutes."]}}